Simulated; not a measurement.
{"formula": "C6H6CdINO3", "space_group": "P-1", "property": "band gap", "method": {"name": "HSE06, without phonons or spin–orbit coupling, but for the values that name the coupling", "program": "dft"}, "notes": ["The change that spin–orbit coupling makes to the gap is from HSE06 made self-consistent with it.", "Coordinates of k are in the reciprocal axes of the conventional cell."], "values": {"band_gap_eV": 4.27, "gap_type": "indirect", "valence_top_at": "zone-boundary point k = (0, 0.5, −0.5)", "conduction_bottom_at": "zone-boundary point k = (0, 0, 0.5)", "least_direct_gap_eV": 4.31, "least_direct_gap_at": "zone-boundary point k = (0, 0, 0.5)", "band_gap_with_spin_orbit_eV": 4.12, "least_direct_gap_with_spin_orbit_eV": 4.16}, "structure": {"cell": {"a": 7.363, "b": 7.991, "c": 8.86, "alpha": 104.05, "beta": 93.16, "gamma": 114.25}, "sites": [["N", "2i", 0.2124, 0.3476, 0.1998], ["H", "2i", 0.1553, 0.2045, 0.3699], ["H", "2i", 0.2699, 0.4706, 0.0179], ["H", "2i", 0.2897, 0.9255, 0.9436], ["H", "2i", 0.3254, 0.2036, 0.8434], ["H", "2i", 0.3631, 0.1194, 0.5264], ["H", "2i", 0.3854, 0.322, 0.6205], ["Cd", "2i", 0.2009, 0.614, 0.361], ["C", "2i", 0.1949, 0.2001, 0.2532], ["C", "2i", 0.2116, 0.8888, 0.2318], ["C", "2i", 0.2234, 0.0462, 0.1651], ["C", "2i", 0.2583, 0.3476, 0.0554], ["C", "2i", 0.2687, 0.0454, 0.0145], ["C", "2i", 0.2873, 0.1987, 0.9592], ["O", "2i", 0.1959, 0.735, 0.1412], ["O", "2i", 0.2191, 0.9169, 0.3809], ["O", "2i", 0.4451, 0.2332, 0.6173], ["I", "2i", 0.245, 0.5766, 0.6741]], "relaxed_in": "r²SCAN+rVV10", "starting_structure": "a measured one from the Crystallography Open Database"}, "ground_state": {"method": "r²SCAN+rVV10", "program": "dft", "energy_above_hull_meV_per_atom": 163, "band_gap_eV": 3.46, "band_gap_with_spin_orbit_eV": 3.34, "magnetic_order": "none"}, "notes_on_the_results": {"on_the_method": {"known_error": "In our tests on crystals other than halides to which it gave 4 to 6 eV, HSE06 missed 14 measured band gaps by 0.4 eV on average, nearly always too narrow, and 28 edges of absorption by as much, either way."}}, "run_times": {"this_property": ["HSE06 single point with band energies, 2 runs (36 atoms): 21 s (8 k-points, bands at 2 k-points) and 48 s (18 k-points, bands at 8 k-points) on 16 vCPUs (AMD EPYC).", "HSE06+SOC single point with band energies (36 atoms, 8 k-points, bands at 2 k-points): 1.8 min on 32 vCPUs (AMD EPYC).", "Together these used 77 vCPU-minutes."]}}